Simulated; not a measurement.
{"formula": "CsAgTiO3", "space_group": "C2/c", "property": "band gap", "method": {"name": "HSE06, without phonons or spin–orbit coupling, but for the values that name the coupling", "program": "dft", "known_error": "In our tests on 25 oxides of early transition metals to which it gave 2 to 4 eV, HSE06 missed the measured gap, mostly an edge of absorption, by 0.4 eV on average, and was usually too wide."}, "structure": {"cell": {"a": 6.471, "b": 12.685, "c": 5.616, "beta": 100.86}, "sites": [["Cs", "4e", 0, 0.2547, 0.25], ["Ag", "4e", 0, 0.5322, 0.25], ["Ti", "4e", 0, 0.9527, 0.25], ["O", "4e", 0, 0.817, 0.25], ["O", "8f", 0.1901, 0.0182, 0.0694]], "relaxed_in": "r²SCAN", "starting_structure": "a calculated one, made by putting other elements into a structure from the Materials Project or the Crystallography Open Database and relaxing it with the learned potential PET-OMat"}, "values": {"band_gap_eV": 3.27, "gap_type": "direct", "valence_top_at": "Γ", "conduction_bottom_at": "Γ", "least_direct_gap_eV": 3.27, "band_gap_with_spin_orbit_eV": 3.25}, "ground_state": {"method": "r²SCAN", "program": "dft", "energy_above_hull_meV_per_atom": 44, "band_gap_eV": 2.23, "magnetic_order": "none"}, "notes_on_the_results": {"notes": ["The gap with spin–orbit coupling is HSE06's, less the 0.02 eV that the coupling takes from the gap in r²SCAN on this structure."]}, "run_times": {"this_property": ["HSE06 single point with band energies (12 atoms, 45 k-points, bands at 2 k-points): 15 s on 16 vCPUs (AMD EPYC).", "r²SCAN+SOC single point with band energies (12 atoms, 45 k-points, with a search for the band edges over many further k-points): 18 s on 16 vCPUs (Intel Xeon).", "Together these used 8.8 vCPU-minutes.", "Of these, the runs added for a study of the band edges with spin–orbit coupling (methods run: r²SCAN+SOC) used 4.8 vCPU-minutes.", "A calculation may also rest on runs that weren't added for it."]}}